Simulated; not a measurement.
{"formula": "Ba2Mn5Ge4", "space_group": "C2/m", "property": "plasma frequency and Fermi velocity", "method": {"name": "r²SCAN", "program": "The DFT code and BoltzTraP2 26.3.1", "known_error": "In our tests on 28 metals, its plasma frequencies missed the measured ones by 13% in the median and were mostly too high, most of all in the magnets Fe and FeSn, at 1.7 and 2.6 times the measured."}, "notes": ["BoltzTraP2 interpolated the bands from 637 irreducible k-points. The sums over the Fermi surface are at 300 K, without spin–orbit coupling. The plasma frequency is Drude's, unscreened. All electrons are taken to have one mean free path λ, which isn't calculated. Correlations that make electrons heavier are left out.", "These are the figures of the magnetic order that is given, and can change much with that order.", "The remaining notes are on the crystal's structure and ground state.", "r²SCAN can give a metal moments that are too large, or that the real one lacks, and can choose the wrong order.", "r²SCAN's large moments on Mn made several metals' volumes over 5% too large in our tests."], "caution": "The crystal's structure or ground state is in some doubt; see the notes after the results.", "values": {"plasma_frequency_eV": 1.81, "rms_fermi_velocity_1e5_m_per_s": 2.74, "resistivity_times_mean_free_path_1e-16_ohm_m2": 47.2, "lowest_plasma_frequency_eV": 0.86, "highest_plasma_frequency_eV": 2.31, "resistivity_times_mean_free_path_along_best_axis_1e-16_ohm_m2": 28.9, "resistivity_times_mean_free_path_along_worst_axis_1e-16_ohm_m2": 137, "spin_polarisation_of_current_percent": 3}, "structure": {"cell": {"a": 13.304, "b": 4.242, "c": 10.296, "beta": 121.09}, "sites": [["Ba", "4i", 0.3212, 0, 0.3615], ["Mn", "2a", 0, 0, 0], ["Mn", "4i", 0.1628, 0, 0.9279], ["Mn", "4i", 0.4746, 0, 0.8017], ["Ge", "4i", 0.0311, 0, 0.3288], ["Ge", "4i", 0.3489, 0, 0.9245]], "relaxed_in": "r²SCAN", "starting_structure": "a calculated one from the Open Quantum Materials Database"}, "ground_state": {"method": "r²SCAN", "program": "dft", "energy_above_hull_meV_per_atom": 42, "magnetic_order": "ferrimagnetic", "kind_of_order_is_decided_in_this_method": false}, "notes_on_the_results": {"notes": ["The plasma frequency is 2.31 eV along b, 1.93 at 3° from c and 0.86 at 3° from the normal to the bc plane, with a root mean square of 1.81.", "The resistivity times λ is 28.9 × 10⁻¹⁶ Ω m² along b, 46.0 at 9° from c and 137 at 9° from the normal to the bc plane, with a harmonic mean of 47.2.", "The mean plasma frequency is 1.29 eV for the majority spin and 1.26 eV for the minority spin, which add in squares. In these sums the two spins have 0.25 and 0.13 states per eV and atom, with root-mean-square velocities of 2.41 and 3.31 × 10⁵ m/s. With one relaxation time, the current's spin polarisation is 3%, in favour of the majority spin.", "The remaining notes are on the crystal's structure and ground state.", "The magnetic order is undecided, since the lowest states are too close to rank with confidence.", "In its magnetic order, a distortion shifts atoms by up to 0.05 Å, which is averaged out in the structure that is given."]}, "run_times": {"this_property": ["r²SCAN single point with band energies, 5 runs (11 atoms, 400 k-points, spin-polarised): from 51 s (bands at 88 k-points) to 2.0 min (bands at 637 k-points) on 16 vCPUs (AMD EPYC), summing to 7.5 min.", "BoltzTraP2, band interpolation and Boltzmann transport, 3 runs (11 atoms, 10 bands): from 3 s (88 irreducible k-points) to 6 s (637 irreducible k-points) on 4 vCPUs (AMD EPYC), summing to 12 s.", "Together these used 2.0 vCPU-hours."]}}